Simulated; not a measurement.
{"formula": "Rh4CuGa3", "space_group": "R-3m", "property": "optical response and colour of a metal", "method": {"name": "r²SCAN", "program": "dft", "known_error": "In our tests on 21 metals, its reflectance near 633 nm missed the measured one by 4 percentage points in the median, but by 19 to 28 in copper, TiN and AuAl₂, and in an earlier test by 38 in VN."}, "notes": ["The spectrum is that of independent particles, without local fields or spin–orbit coupling. The free electrons' damping isn't calculated, but taken as 0.1 eV. The transitions between bands are smeared by 0.1 eV, and their lifetimes, which would smooth peaks and dips, are left out.", "A reflectance is a flat surface's at normal incidence, and the colour is that of its mirror reflection in daylight. They and ε are means over polarisations. The film is free-standing and has that mean ε, and the sunlight is AM1.5G. The sphere is far smaller than the wavelength, and a value for a range is a mean over photon energy.", "The lowest plasmon is taken as the first energy at which ε₁ rises through zero with an ε₂ under 2, or under 5 if that zero is sharp. The strongest peak of energy loss can lie far higher. Over 8 eV ε₁ often grazes zero, so the plasmon can be many eV wide, and another zero could have counted. Its energy hasn't been tested against measurement."], "structure": {"cell": {"a": 4.215, "c": 20.705}, "sites": [["Rh", "6c", 0, 0, 0.1271], ["Rh", "6c", 0, 0, 0.3777], ["Cu", "3a", 0, 0, 0], ["Ga", "3b", 0, 0, 0.5], ["Ga", "6c", 0, 0, 0.2544]], "relaxed_in": "r²SCAN", "starting_structure": "a guess, made by putting other elements into another crystal's structure, and relaxing or resizing it with learned potentials"}, "values": {"unscreened_plasma_energy_of_free_electrons_eV": 5.06, "least_unscreened_plasma_energy_over_polarisations_eV": 4.66, "polarisation_of_plasmon_and_onset": "across c", "lowest_plasmon_eV": 19.98, "interband_onset_eV": null, "reflectance_percent": {"450 nm": 51, "550 nm": 49, "633 nm": 49, "650 nm": 51}, "permittivity_at_633_nm": {"ε1": 1.3, "ε2": 17}, "interband_ε2": {"0.5 eV": 23, "0.75 eV": 21, "1 eV": 23, "1.25 eV": 22, "1.5 eV": 20, "2 eV": 16, "3 eV": 13, "5 eV": 5.1}, "colour_CIELAB": {"L*": 76, "a*": 0, "b*": -2, "C*": 2}, "sunlight_absorbed_by_an_opaque_piece_percent": 44, "daylight_through_a_10_nm_film_percent": 26, "width_of_hyperbolic_range_eV": 0.0, "absorption_of_a_small_sphere_in_water_um2_per_um3": {"400 to 700 nm": 16, "700 to 1350 nm": 6.5}, "mean_interband_ε2_from_800_to_2500_nm": 21}, "ground_state": {"method": "r²SCAN", "program": "dft", "energy_above_hull_meV_per_atom": 0, "magnetic_order": "none"}, "notes_on_the_results": {"notes": ["The free electrons' plasma energy is 5.06 eV (5.3 across c and 4.7 along c). The plasmon is given for light polarised across c, where the crystal conducts best. That polarisation's ε₁ first rises through zero at 1.90 eV, but with an ε₂ of 16 that is too damped to count as a plasmon. The lowest zero that is sharp, or has little loss, is the plasmon at 19.98 eV.", "For light polarised across c, the ε₂ of the transitions between bands is already over 1 at 0.3 eV, the lowest energy that is looked at, so no onset is given. A clear window, in which it stays under 1 just above the plasmon, is looked for only where the plasmon lies under 5 eV.", "At 633 nm, depending on the polarisation, it reflects 49% across c and 51% along c, a contrast of 2 points.", "Between 0.5 and 5 eV, a small sphere of it in water absorbs with its most prominent peak at 4.71 eV, where its cross-section for each volume is 61 μm² per μm³ and ε is 0.03 + 5.8i for the polarisation that absorbs most. The sphere's plasmon needs ε₁ near −3.5 and a small ε₂.", "From 1.31 eV to 1.90 eV, ε₁ is negative for one polarisation and positive for another, and that is the widest of several such stretches. But to count as hyperbolic it has to be larger in size than ε₂ in both, and no such range is 0.05 eV wide. Within that stretch it comes nearest at 1.47 eV, where ε is −1.2 + 20i across c and 1.3 + 22i along c."]}, "run_times": {"this_property": ["r²SCAN single point with independent-particle optics (8 atoms, 500 k-points, 54 empty bands, k·p interpolation between the k-points): 31 min on 4 vCPUs (AMD EPYC)."]}}